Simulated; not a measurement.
{"material": "amorphous Ca₀.₉La₀.₁O₁.₀₅ on GaN", "family": "amorphous insulators on GaN and silicon carbide", "design": {"channel": "GaN", "host": "Ca", "guest": "La", "share": 0.1, "nitrogen": 0}, "what": "one cell of amorphous Ca₀.₉La₀.₁O₁.₀₅", "formula": "Ca50La6O59", "method": "Quenched from the melt with the learned potential PET-MAD, which also gave the vibrations, and relaxed with its cell in r²SCAN (our DFT code). The gap with vibrations is from one snapshot, so its difference from the gap at rest is noisy. A gap is at Γ. It passes over one filled level for every 20 anions, and up to as many empty ones that are spread over fewer than ten atoms. Our DFT code is version 0.2.0, and VASP is version 6.6.1, in our patched build r10. PET-MAD gives forces in two ways, as the gradient of its energy and by a quicker direct prediction, which needn't agree with it. This cell was quenched with the gradient, and the glasses in the method's own check against measurements with the direct forces. The optical permittivity is from r²SCAN in VASP.", "check_against_measurements": {"summary": "Barriers for holes were compared with 18 photoemission values from three groups, mostly of simple oxides on GaN. A change of insulator within one group's values was 0.63 eV off, against 1.03 eV for predicting no change, but among the metal oxides alone it was hardly better than predicting no change. Barriers for electrons failed the same check (1.6 eV off, no better than no change), and oxynitrides, the interface's own dipole and the other properties are unchecked.", "properties": {"barrier for holes": {"bar": "missed, with an error in a change of 0.63 eV, where 0.5 was allowed and predicting no change gives 1.03", "least_change_taken_as_resolved": "0.65 eV"}}, "failed": {"barrier for electrons": "an error in a change of 1.63 eV, against a bar of 0.50 and 1.60 for predicting no change"}}, "known_limit": "Against 12 measured cases on GaN and SiC, ten of this method's conduction edges were within about 0.8 eV, as often high as low. MgO's was about 3 eV too low, and that of an oxide of Al and Ti 1.5 eV too high. So a change in the barrier for electrons between insulators was no better than predicting none.", "caveats": ["By our own rule, a cell is partly crystallised if its cations' strongest Bragg peak is over half a perfect crystal's. Glassy ones have 0.15 to 0.4 of it, and some lie between.", "The hybrid's gaps of these glasses can miss those of real films by about 2 eV either way. Silica's is 9.9 eV against a measured 8.9 (Afanas'ev and Stesmans, 2000), and MgO's barriers on GaN are 2.3 eV for holes and 0.1 for electrons, against a measured 1.2 and 2.8 (Supardan and colleagues, 2019)."], "quench_ps": 14.1, "partly_crystallised": false, "density_g_cm3": 3.419, "optical_permittivity_zz": 3.454, "gap_ev": {"r2scan": 3.364, "hse06": 4.305, "dielectric_dependent_pbe0": 5.369, "dielectric_dependent_pbe0_with_vibrations": 5.274}, "cations": {"Ca": {"anions_around": 5.18, "median_bond_angstrom": 2.344}, "La": {"anions_around": 5.833, "median_bond_angstrom": 2.425}}, "largest_force_left_ev_angstrom": 0.047, "structure_from_learned_potential": {"lattice_angstrom": [[12.306, 0.0, 0.0], [0.0, 12.306, 0.0], [0.0, 0.0, 12.306]], "sites_fractional": [["Ca", 0.1364, 0.817, 0.8672], ["Ca", 0.5354, 0.4672, 0.2412], ["Ca", 0.6218, 0.7026, 0.9894], ["Ca", 0.0179, 0.5479, 0.1015], ["Ca", 0.5559, 0.1351, 0.5515], ["O", 0.4322, 0.3485, 0.1422], ["O", 0.4959, 0.0718, 0.3506], ["O", 0.3228, 0.9423, 0.5398], ["Ca", 0.0235, 0.3054, 0.0662], ["Ca", 0.9939, 0.7999, 0.097], ["O", 0.6605, 0.8575, 0.8631], ["O", 0.9588, 0.1691, 0.3899], ["Ca", 0.1112, 0.5496, 0.8518], ["O", 0.9988, 0.5553, 0.6965], ["O", 0.6923, 0.1236, 0.9047], ["O", 0.5094, 0.0335, 0.7165], ["O", 0.6301, 0.5281, 0.614], ["O", 0.6104, 0.6988, 0.3808], ["O", 0.7566, 0.3494, 0.8693], ["Ca", 0.6747, 0.9538, 0.6936], ["O", 0.6049, 0.8389, 0.1434], ["Ca", 0.4734, 0.8905, 0.8416], ["Ca", 0.7348, 0.2559, 0.0327], ["Ca", 0.2757, 0.0492, 0.9622], ["Ca", 0.4765, 0.002, 0.1667], ["Ca", 0.8326, 0.1718, 0.5282], ["Ca", 0.6134, 0.6817, 0.7313], ["O", 0.1849, 0.7061, 0.5173], ["La", 0.8424, 0.7864, 0.8337], ["Ca", 0.5131, 0.148, 0.8628], ["O", 0.1144, 0.4108, 0.4905], ["Ca", 0.1795, 0.8748, 0.4479], ["Ca", 0.2861, 0.233, 0.1838], ["O", 0.6739, 0.2524, 0.6347], ["O", 0.0049, 0.8428, 0.7506], ["O", 0.0187, 0.931, 0.5042], ["O", 0.4695, 0.7327, 0.6052], ["Ca", 0.3168, 0.0584, 0.6873], ["O", 0.6427, 0.9661, 0.5061], ["Ca", 0.3553, 0.3069, 0.7049], ["O", 0.4765, 0.38, 0.8285], ["Ca", 0.3322, 0.0894, 0.4117], ["O", 0.1473, 0.1404, 0.6516], ["Ca", 0.375, 0.5373, 0.7849], ["Ca", 0.3017, 0.7851, 0.6603], ["O", 0.2906, 0.9077, 0.8096], ["O", 0.5194, 0.3852, 0.4047], ["O", 0.8904, 0.1764, 0.0984], ["O", 0.7508, 0.7786, 0.6554], ["Ca", 0.0073, 0.0093, 0.6724], ["Ca", 0.292, 0.5172, 0.1521], ["O", 0.0923, 0.8457, 0.2769], ["La", 0.4906, 0.867, 0.4658], ["O", 0.3897, 0.5655, 0.3197], ["O", 0.4755, 0.0058, 0.9783], ["O", 0.3092, 0.7148, 0.1361], ["Ca", 0.7473, 0.6365, 0.5105], ["Ca", 0.1849, 0.5266, 0.6109], ["O", 0.9019, 0.7111, 0.4781], ["La", 0.6882, 0.9789, 0.0192], ["O", 0.3597, 0.4714, 0.5986], ["O", 0.9482, 0.4001, 0.2097], ["La", 0.0768, 0.2574, 0.7757], ["O", 0.8189, 0.9175, 0.3262], ["O", 0.3233, 0.5124, 0.9686], ["Ca", 0.946, 0.445, 0.5552], ["Ca", 0.4981, 0.4493, 0.9989], ["O", 0.305, 0.0553, 0.1549], ["Ca", 0.1048, 0.4012, 0.3043], ["Ca", 0.2375, 0.8849, 0.1718], ["Ca", 0.6766, 0.3663, 0.4863], ["O", 0.5465, 0.5886, 0.1073], ["O", 0.709, 0.2052, 0.3937], ["O", 0.3819, 0.2005, 0.555], ["Ca", 0.4757, 0.7196, 0.2197], ["O", 0.8279, 0.0336, 0.6439], ["O", 0.8676, 0.8928, 0.0001], ["Ca", 0.8063, 0.4979, 0.2513], ["Ca", 0.9996, 0.692, 0.3348], ["Ca", 0.3272, 0.691, 0.9614], ["Ca", 0.8643, 0.4885, 0.8456], ["O", 0.6395, 0.1065, 0.158], ["O", 0.961, 0.1171, 0.8242], ["O", 0.8835, 0.6654, 0.1944], ["Ca", 0.2654, 0.3342, 0.9465], ["O", 0.0524, 0.6828, 0.9729], ["O", 0.1258, 0.5761, 0.254], ["O", 0.0045, 0.4355, 0.9457], ["O", 0.2127, 0.4046, 0.7757], ["O", 0.1277, 0.9224, 0.0199], ["O", 0.9397, 0.2822, 0.6373], ["O", 0.4817, 0.6876, 0.866], ["Ca", 0.6336, 0.3924, 0.7444], ["Ca", 0.7386, 0.774, 0.2565], ["Ca", 0.3456, 0.3496, 0.4514], ["Ca", 0.5703, 0.2389, 0.2666], ["O", 0.1823, 0.3714, 0.1313], ["O", 0.1331, 0.1904, 0.9679], ["O", 0.3581, 0.8427, 0.326], ["O", 0.2355, 0.6643, 0.7793], ["O", 0.2344, 0.2391, 0.3568], ["O", 0.6917, 0.3637, 0.1926], ["O", 0.3318, 0.1832, 0.8406], ["Ca", 0.8292, 0.884, 0.5147], ["Ca", 0.0183, 0.7253, 0.6116], ["O", 0.8093, 0.4763, 0.4326], ["La", 0.9871, 0.0542, 0.9894], ["Ca", 0.9801, 0.9928, 0.3368], ["Ca", 0.7989, 0.1904, 0.7701], ["Ca", 0.8476, 0.2499, 0.267], ["Ca", 0.0978, 0.2251, 0.4946], ["Ca", 0.2527, 0.6812, 0.3275], ["Ca", 0.6808, 0.0349, 0.3332], ["La", 0.4822, 0.5722, 0.4945], ["O", 0.7449, 0.628, 0.8671]]}, "structure_after_r2scan": {"lattice_angstrom": [[12.355, 0.228, -0.171], [0.228, 12.364, -0.053], [-0.171, -0.053, 12.028]], "sites_fractional": [["Ca", 0.1392, 0.8137, 0.866], ["Ca", 0.5342, 0.4634, 0.2458], ["Ca", 0.6347, 0.694, 0.9955], ["Ca", 0.0136, 0.5485, 0.0934], ["Ca", 0.5503, 0.1334, 0.548], ["O", 0.4282, 0.349, 0.1387], ["O", 0.5005, 0.0801, 0.3512], ["O", 0.3171, 0.9417, 0.537], ["Ca", 0.0203, 0.3086, 0.064], ["Ca", 0.0001, 0.8009, 0.0991], ["O", 0.6625, 0.8457, 0.8677], ["O", 0.9652, 0.1721, 0.4043], ["Ca", 0.102, 0.5525, 0.8409], ["O", 0.0014, 0.5699, 0.6776], ["O", 0.6917, 0.1056, 0.8985], ["O", 0.5074, 0.0249, 0.7118], ["O", 0.6323, 0.5253, 0.6191], ["O", 0.6047, 0.7009, 0.392], ["O", 0.7346, 0.3444, 0.8862], ["Ca", 0.6836, 0.9594, 0.7085], ["O", 0.6102, 0.8372, 0.1501], ["Ca", 0.4749, 0.8858, 0.8369], ["Ca", 0.728, 0.2414, 0.0426], ["Ca", 0.2783, 0.0459, 0.9572], ["Ca", 0.4824, 0.9995, 0.1652], ["Ca", 0.8375, 0.1827, 0.5394], ["Ca", 0.6228, 0.6831, 0.7379], ["O", 0.1762, 0.7067, 0.509], ["La", 0.8591, 0.7679, 0.842], ["Ca", 0.51, 0.1426, 0.861], ["O", 0.1127, 0.4063, 0.4901], ["Ca", 0.1753, 0.8774, 0.4489], ["Ca", 0.2737, 0.2341, 0.1636], ["O", 0.6633, 0.248, 0.6393], ["O", 0.005, 0.8427, 0.7501], ["O", 0.0128, 0.9208, 0.5079], ["O", 0.4668, 0.7328, 0.6153], ["Ca", 0.3117, 0.0596, 0.6796], ["O", 0.6451, 0.9641, 0.5082], ["Ca", 0.3467, 0.3063, 0.6998], ["O", 0.4665, 0.3702, 0.8322], ["Ca", 0.3312, 0.0815, 0.3806], ["O", 0.1353, 0.1424, 0.6514], ["Ca", 0.3756, 0.5362, 0.7841], ["Ca", 0.296, 0.7842, 0.6592], ["O", 0.2896, 0.9062, 0.8076], ["O", 0.5199, 0.3798, 0.4084], ["O", 0.8957, 0.177, 0.1089], ["O", 0.7636, 0.7761, 0.6598], ["Ca", 0.0064, 0.0095, 0.6768], ["Ca", 0.2924, 0.5192, 0.1492], ["O", 0.0949, 0.8515, 0.2743], ["La", 0.4924, 0.8676, 0.4773], ["O", 0.3918, 0.5663, 0.3199], ["O", 0.4687, 0.0032, 0.9762], ["O", 0.3132, 0.7164, 0.1351], ["Ca", 0.7464, 0.635, 0.5148], ["Ca", 0.1817, 0.5324, 0.6033], ["O", 0.8795, 0.7204, 0.4512], ["La", 0.6953, 0.9674, 0.0232], ["O", 0.3584, 0.4717, 0.5956], ["O", 0.9472, 0.4069, 0.2076], ["La", 0.0758, 0.2617, 0.7848], ["O", 0.821, 0.9255, 0.3207], ["O", 0.3349, 0.5157, 0.9693], ["Ca", 0.9458, 0.4447, 0.5535], ["Ca", 0.511, 0.4477, 0.0004], ["O", 0.309, 0.0546, 0.1736], ["Ca", 0.1079, 0.4104, 0.2993], ["Ca", 0.243, 0.8872, 0.1727], ["Ca", 0.6774, 0.3654, 0.4921], ["O", 0.5658, 0.5846, 0.1178], ["O", 0.7156, 0.2055, 0.3965], ["O", 0.3686, 0.1965, 0.5479], ["Ca", 0.4845, 0.7191, 0.2248], ["O", 0.829, 0.0413, 0.6458], ["O", 0.8772, 0.8976, 0.0003], ["Ca", 0.7989, 0.5022, 0.2413], ["Ca", 0.0045, 0.697, 0.3314], ["Ca", 0.338, 0.6921, 0.9589], ["Ca", 0.8525, 0.462, 0.8293], ["O", 0.6372, 0.106, 0.1534], ["O", 0.9647, 0.1233, 0.8314], ["O", 0.8856, 0.6676, 0.1871], ["Ca", 0.2795, 0.3425, 0.9432], ["O", 0.0342, 0.6852, 0.9598], ["O", 0.128, 0.5839, 0.2478], ["O", 0.002, 0.4277, 0.9276], ["O", 0.2095, 0.4084, 0.7735], ["O", 0.1344, 0.9199, 0.0195], ["O", 0.9095, 0.3156, 0.6764], ["O", 0.4921, 0.6759, 0.8705], ["Ca", 0.6201, 0.3873, 0.7473], ["Ca", 0.7483, 0.7719, 0.2736], ["Ca", 0.3485, 0.3471, 0.4434], ["Ca", 0.5684, 0.2385, 0.266], ["O", 0.1758, 0.3872, 0.1207], ["O", 0.1441, 0.1885, 0.9873], ["O", 0.3658, 0.8454, 0.3265], ["O", 0.236, 0.664, 0.7817], ["O", 0.2336, 0.2455, 0.3399], ["O", 0.6904, 0.3585, 0.1939], ["O", 0.3268, 0.181, 0.8354], ["Ca", 0.8216, 0.8907, 0.5159], ["Ca", 0.0041, 0.7374, 0.5974], ["O", 0.8048, 0.4721, 0.4282], ["La", 0.9938, 0.0546, 0.9982], ["Ca", 0.9762, 0.9969, 0.3399], ["Ca", 0.795, 0.1915, 0.7795], ["Ca", 0.8517, 0.2594, 0.2768], ["Ca", 0.1198, 0.2232, 0.4852], ["Ca", 0.2558, 0.6876, 0.322], ["Ca", 0.6818, 0.0385, 0.3345], ["La", 0.4811, 0.5727, 0.4996], ["O", 0.7549, 0.6168, 0.8678]]}, "run_times": ["r²SCAN and HSE06 on the channel's crystal in our DFT code (4 atoms): 11 s on 16 vCPUs (Intel Xeon).", "melt and quench of the insulator on the channel with PET-MAD, 10 runs (292 atoms): 923 to 1,870 s each on 16 vCPUs (AMD EPYC, Intel Xeon).", "r²SCAN relaxation of the stack in our DFT code, 10 runs (382 atoms): 639 to 1,690 s each on 16 vCPUs (Intel Xeon).", "melt, quench and vibrations of the glass with PET-MAD, on its energy's gradient, 6 runs (115 atoms): 3,097 to 3,681 s each on 4 vCPUs (AMD EPYC).", "r²SCAN relaxation of the glass in our DFT code, 6 runs (115 atoms): 182 to 1,508 s each on 16 vCPUs (AMD EPYC, Intel Xeon).", "levels of the glass in our DFT code, once with HSE06 and twice with dielectric-dependent PBE0, 6 runs (115 atoms): 316 to 742 s each on 16 vCPUs (AMD EPYC, Intel Xeon)."]}